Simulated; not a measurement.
{"formula": "CdC10N2H8I2", "space_group": "Cmmm", "property": "relaxed structure and formation energy", "method": {"name": "r²SCAN+rVV10", "program": "dft", "known_error": "On molecular and organic crystals with hydrogen in our tests, none with a Hubbard U, it put 14 formation energies 0.1 eV per atom below their measured enthalpies, and made volumes 5% too small, on average. Its competing phases and elements may have used one too. Put on one zero, their energies agreed within 0.13 meV per atom in nine of ten, but about one magnetic run in fifty ended in another state."}, "notes": ["A learned potential took the relaxation's first steps, and DFT finished it. No distortion of lower symmetry was looked for, except any that an order of spins or orbitals brings, so the crystal may be unstable against one.", "The values with spin–orbit coupling rest on a further run, with no atom moved. All the others leave it out.", "The hull is built from a list of measured and predicted phases of these elements, in the same method. Most of those were relaxed by a learned potential and then loosely by DFT, which in a few left the potential's cell as it was.", "The formation energy leaves out zero-point energy, which matters with so much hydrogen.", "An organic compound can lie far above the hull and still keep, since its bonds change only over high barriers.", "A label such as H1 counts that element's sites, in the structure's order.", "The formation energy is relative to N₂ molecules, H₂ molecules, hcp Cd, graphite and solid I₂.", "Our list of phases has no other structure of this formula, so none was compared.", "The gap in r²SCAN+rVV10 is typically 20 to 30% too narrow, by our tests.", "With spin–orbit coupling a gap in r²SCAN+rVV10 is usually too narrow, so it needn't be nearer the real one than the gap without."], "caution": "Some of these results are doubtful; see the notes after them.", "values": {"formation_energy_eV_per_atom": -0.087, "energy_above_hull_meV_per_atom": 194, "cohesive_energy_eV_per_atom": 4.85, "band_gap_eV": 1.88, "gap_is_direct": false, "least_direct_gap_eV": 2.39, "density_g_per_cm3": 2.73, "volume_Å3_per_atom": 13.81, "magnetic_order": "none", "formation_energy_with_spin_orbit_eV_per_atom": -0.085, "band_gap_with_spin_orbit_eV": 1.78, "least_direct_gap_with_spin_orbit_eV": 2.21, "dimensions_of_bonding": 2, "is_polar": false, "nearest_neighbours_Å": {"H–C": 1.08, "N–C": 1.34, "C–C": 1.38, "N–Cd": 2.35, "Cd–I": 2.99}, "neighbours": {"N": "2 C at 1.34 Å (118° apart) and 1 Cd at 2.35 Å", "H1 and H2": "1 C at 1.08 Å", "Cd": "2 N at 2.35 Å (180° apart) and 4 I at 2.99 Å [CdN₂I₄ octahedron]", "C1": "3 C (2 at 1.40 and 1 at 1.48 Å)", "C2": "1 H at 1.08 Å and 2 C at 1.38 and 1.40 Å (C–C–C 120°)", "C3": "1 H at 1.08 Å, 1 N at 1.34 Å and 1 C at 1.38 Å (N–C–C 123°)", "I": "2 Cd at 2.99 Å (87° apart)"}, "shortest_distances_of_other_pairs_Å": {"Cd–C": 3.25}, "lowest_mixture_of_other_formulas": [{"formula": "Cd(NH3)2I2", "space_group": "C2/m", "share_of_atoms": 0.478, "formation_energy_eV_per_atom": -0.53, "structure_is_by_analogy": true}, {"formula": "C", "share_of_atoms": 0.413}, {"formula": "CH4", "space_group": "I-43m", "share_of_atoms": 0.109, "formation_energy_eV_per_atom": -0.258, "structure_is_from": "the Materials Project"}], "energy_above_that_mixture_meV_per_atom": 194}, "measured": ["Measured at 120 K: a = 11.808 Å, b = 13.097 Å and c = 4.142 Å (Hu et al., CrystEngComm, 2003; COD 7216334). The relaxed volume is 0.8% smaller. In the measured cell, the relaxed fractional coordinates put every atom but H within 0.05 Å of its measured place, and every H within 0.15 Å. A measured place of H is often rough, above all where it was found with X-rays, which hardly see H and put it too near the atom that it is bonded to.", "Measured: volume 13.93 Å³/atom (120 K, diffraction).", "Measured: volume 13.98 Å³/atom (270 K, diffraction).", "Measured: volume 14.05 Å³/atom (180 K, diffraction)."], "structure": {"cell": {"a": 11.78, "b": 13.044, "c": 4.134}, "sites": [["N", "4g", 0.1993, 0, 0], ["H", "8p", 0.0841, 0.3344, 0], ["H", "8p", 0.2077, 0.1576, 0], ["Cd", "2a", 0, 0, 0], ["C", "4g", 0.4373, 0, 0], ["C", "8p", 0.1249, 0.4087, 0], ["C", "8p", 0.2422, 0.4122, 0], ["I", "4j", 0, 0.1659, 0.5]], "relaxed_in": "r²SCAN+rVV10", "before_relaxation": {"source": "a measured one from the Crystallography Open Database", "space_group": "Cmmm", "cell": {"a": 11.808, "b": 13.097, "c": 4.142}, "sites": [["N", "4g", 0.1989, 0, 0], ["H", "8p", 0.087, 0.3439, 0], ["H", "8p", 0.2175, 0.1505, 0], ["Cd", "2a", 0, 0, 0], ["C", "4g", 0.4364, 0, 0], ["C", "8p", 0.1258, 0.4101, 0], ["C", "8p", 0.2409, 0.4143, 0], ["I", "4j", 0, 0.1624, 0.5]]}}, "notes_on_the_results": {"notes": ["In a separate calculation of its elastic constants at 0 K, a strain lowered the structure's energy, so it came out mechanically unstable. These values are for it undistorted.", "The strongest bonds, judged by their lengths, form layers, and the shortest contact between those is H–H at 2.61 Å.", "No moments survive from a start with parallel spins.", "The band gap is indirect, from the zone-boundary point k = (0, 1, 0) to the zone-boundary point k = (0, 1, 0.5). The least direct gap lies at a point near k = (0.3, 0, 0.5). Here k is in the reciprocal axes of the conventional cell."]}, "run_times": {"relaxation_and_ground_state": ["The learned potential PET-MAD, first guess at the structure, which DFT may not use (23 atoms): 14 s on 4 vCPUs (AMD EPYC).", "r²SCAN+rVV10 single point (23 atoms, 40 k-points, spin-polarised): 8 s on 16 vCPUs (AMD EPYC).", "r²SCAN+rVV10 single point (23 atoms, 24 k-points): 10 s on 4 vCPUs (AMD EPYC).", "r²SCAN+rVV10 relaxation, 2 runs (23 atoms): 11 s (150 k-points, 2 steps) and 15 s (40 k-points, 10 steps) on 16 vCPUs (AMD EPYC).", "r²SCAN+rVV10 single point with band energies, 3 runs (23 atoms, 40 k-points): from 7 s (bands at 28 k-points) to 10 s (bands at 53 k-points) on 16 vCPUs (AMD EPYC), summing to 24 s.", "r²SCAN+rVV10+SOC single point with band energies, 2 runs (23 atoms, 24 k-points): 13 s (with a search for the band edges over many further k-points) and 15 s (bands at 12 k-points) on 16 vCPUs (AMD EPYC).", "Together these used 25 vCPU-minutes."]}}